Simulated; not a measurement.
{"series": "Ions by the loss of F from SiF₄₋ₙ(OMe)ₙ, in the gas", "what_changes": "the number of F ligands that OMe replaces, n", "about": "These values are gathered from the members' own records, and the series may have further members that aren't given here. A pair of members is compared in the methods that have both. The methods disagree on it if two put it in opposite orders, each by more than any stated margin, and it's otherwise too close to tell if one is within that margin. Signs are counted likewise. A percentage is null where the mean size is within the margin. Agreement between methods doesn't show that they're right.", "quantities": [{"quantity": "the threshold at 0 K of dissociative attachment, with the electron on what is lost, in eV", "methods_and_checks": ["A threshold is the least energy that an electron has to bring for the parts at rest, with no barrier or resonance calculated, and a negative one means that the step gives out energy. Single points in PySCF, in a triple-zeta basis with diffuse functions (quadruple zeta for CCSD(T)), on ωB97X-D3(BJ) structures, with a shared spin–orbit shift and, unless the value is vertical, zero-point energy. A member may never have been made. Each ion has the lowest form that any start reached. Other isomers weren't searched for, and may lie lower. Thresholds of attachment aren't checked against measurements."], "members": [{"member": "e⁻ + SiF4 → SiF3 + F⁻", "ωB97M-V": 3.68, "PBE0-D3(BJ)": 3.52, "r²SCAN-D4": 3.56, "B2GP-PLYP-D3(BJ)": 3.59, "CCSD(T)": 3.75}, {"member": "e⁻ + SiF3(OMe) → SiF2(OMe) + F⁻", "ωB97M-V": 3.71, "PBE0-D3(BJ)": 3.54, "r²SCAN-D4": 3.57, "B2GP-PLYP-D3(BJ)": 3.62, "CCSD(T)": 3.76}, {"member": "e⁻ + SiF(OMe)3 → Si(OMe)3 + F⁻", "ωB97M-V": 3.77, "PBE0-D3(BJ)": 3.57, "r²SCAN-D4": 3.59, "B2GP-PLYP-D3(BJ)": 3.65, "CCSD(T)": 3.77}], "agreement": {"margin": 0.05, "all methods": {"on_each_member's_sign": {"agree": 3, "disagree": 0}, "on_each_pair's_order": {"agree": 0, "disagree": 0, "too_close_to_tell": 3}}, "PBE0-D3(BJ) against ωB97M-V": {"on_each_member's_sign": {"agree": 3, "disagree": 0}, "on_each_pair's_order": {"agree": 0, "disagree": 0, "too_close_to_tell": 3}, "mean_difference": -0.177, "mean_absolute_difference_as_percent_of_the_mean_size": 4.7, "mean_absolute_difference_in_changes_between_members_as_percent_of_their_mean_size": 44.4}, "r²SCAN-D4 against ωB97M-V": {"on_each_member's_sign": {"agree": 3, "disagree": 0}, "on_each_pair's_order": {"agree": 0, "disagree": 0, "too_close_to_tell": 3}, "mean_difference": -0.147, "mean_absolute_difference_as_percent_of_the_mean_size": 3.9, "mean_absolute_difference_in_changes_between_members_as_percent_of_their_mean_size": 66.7}, "B2GP-PLYP-D3(BJ) against ωB97M-V": {"on_each_member's_sign": {"agree": 3, "disagree": 0}, "on_each_pair's_order": {"agree": 1, "disagree": 0, "too_close_to_tell": 2}, "mean_difference": -0.1, "mean_absolute_difference_as_percent_of_the_mean_size": 2.7, "mean_absolute_difference_in_changes_between_members_as_percent_of_their_mean_size": 33.3}, "CCSD(T) against ωB97M-V": {"on_each_member's_sign": {"agree": 3, "disagree": 0}, "on_each_pair's_order": {"agree": 0, "disagree": 0, "too_close_to_tell": 3}, "mean_difference": 0.04, "mean_absolute_difference_as_percent_of_the_mean_size": 1.1, "mean_absolute_difference_in_changes_between_members_as_percent_of_their_mean_size": 77.8}}}, {"quantity": "the threshold at 0 K of dissociative ionisation, in eV", "methods_and_checks": ["A threshold is the least energy that an electron has to bring for the parts at rest, with no barrier or resonance calculated, and a negative one means that the step gives out energy. Single points in PySCF, in a triple-zeta basis with diffuse functions (quadruple zeta for CCSD(T)), on ωB97X-D3(BJ) structures, with a shared spin–orbit shift and, unless the value is vertical, zero-point energy. A member may never have been made. Each ion has the lowest form that any start reached. Other isomers weren't searched for, and may lie lower. The check that follows covers only the members that are marked as within it. On 16 measured thresholds of dissociative ionisation (of halomethanes, three hydrides and three carbonyls), ωB97M-V is off by a mean of 0.25 eV (2.1%), which passes the limit of 3% that was set beforehand, as do its trends."], "members": [{"member": "e⁻ + SiF4 → SiF3⁺ + F + 2 e⁻", "ωB97M-V": 16.02, "PBE0-D3(BJ)": 15.98, "r²SCAN-D4": 16.09, "B2GP-PLYP-D3(BJ)": 16.06, "CCSD(T)": 16.17}, {"member": "e⁻ + SiF3(OMe) → SiF2(OMe)⁺ + F + 2 e⁻", "ωB97M-V": 14.81, "PBE0-D3(BJ)": 14.74, "r²SCAN-D4": 14.86, "B2GP-PLYP-D3(BJ)": 14.79, "CCSD(T)": 14.93}, {"member": "e⁻ + SiF(OMe)3 → Si(OMe)3⁺ + F + 2 e⁻", "ωB97M-V": 13.06, "PBE0-D3(BJ)": 12.96, "r²SCAN-D4": 13.09, "B2GP-PLYP-D3(BJ)": 12.98, "CCSD(T)": 13.14}], "agreement": {"margin": 0.05, "all methods": {"on_each_member's_sign": {"agree": 3, "disagree": 0}, "on_each_pair's_order": {"agree": 3, "disagree": 0}}, "PBE0-D3(BJ) against ωB97M-V": {"on_each_member's_sign": {"agree": 3, "disagree": 0}, "on_each_pair's_order": {"agree": 3, "disagree": 0}, "mean_difference": -0.07, "mean_absolute_difference_as_percent_of_the_mean_size": 0.5, "mean_absolute_difference_in_changes_between_members_as_percent_of_their_mean_size": 2.0}, "r²SCAN-D4 against ωB97M-V": {"on_each_member's_sign": {"agree": 3, "disagree": 0}, "on_each_pair's_order": {"agree": 3, "disagree": 0}, "mean_difference": 0.05, "mean_absolute_difference_as_percent_of_the_mean_size": 0.3, "mean_absolute_difference_in_changes_between_members_as_percent_of_their_mean_size": 1.4}, "B2GP-PLYP-D3(BJ) against ωB97M-V": {"on_each_member's_sign": {"agree": 3, "disagree": 0}, "on_each_pair's_order": {"agree": 3, "disagree": 0}, "mean_difference": -0.02, "mean_absolute_difference_as_percent_of_the_mean_size": 0.3, "mean_absolute_difference_in_changes_between_members_as_percent_of_their_mean_size": 4.1}, "CCSD(T) against ωB97M-V": {"on_each_member's_sign": {"agree": 3, "disagree": 0}, "on_each_pair's_order": {"agree": 3, "disagree": 0}, "mean_difference": 0.117, "mean_absolute_difference_as_percent_of_the_mean_size": 0.8, "mean_absolute_difference_in_changes_between_members_as_percent_of_their_mean_size": 2.4}}}, {"quantity": "the threshold at 0 K of dissociative attachment, with the electron on what remains, in eV", "methods_and_checks": ["A threshold is the least energy that an electron has to bring for the parts at rest, with no barrier or resonance calculated, and a negative one means that the step gives out energy. Single points in PySCF, in a triple-zeta basis with diffuse functions (quadruple zeta for CCSD(T)), on ωB97X-D3(BJ) structures, with a shared spin–orbit shift and, unless the value is vertical, zero-point energy. A member may never have been made. Each ion has the lowest form that any start reached. Other isomers weren't searched for, and may lie lower. Thresholds of attachment aren't checked against measurements."], "members": [{"member": "e⁻ + SiF4 → SiF3⁻ + F", "ωB97M-V": 4.47, "PBE0-D3(BJ)": 4.45, "r²SCAN-D4": 4.68, "B2GP-PLYP-D3(BJ)": 4.64, "CCSD(T)": 4.71}, {"member": "e⁻ + SiF3(OMe) → SiF2(OMe)⁻ + F", "ωB97M-V": 4.87, "PBE0-D3(BJ)": 4.84, "r²SCAN-D4": 5.05, "B2GP-PLYP-D3(BJ)": 5.03, "CCSD(T)": 5.06}, {"member": "e⁻ + SiF(OMe)3 → Si(OMe)3⁻ + F", "ωB97M-V": 5.57, "PBE0-D3(BJ)": 5.49, "r²SCAN-D4": 5.65, "B2GP-PLYP-D3(BJ)": 5.71, "CCSD(T)": 5.68}], "agreement": {"margin": 0.05, "all methods": {"on_each_member's_sign": {"agree": 3, "disagree": 0}, "on_each_pair's_order": {"agree": 3, "disagree": 0}}, "PBE0-D3(BJ) against ωB97M-V": {"on_each_member's_sign": {"agree": 3, "disagree": 0}, "on_each_pair's_order": {"agree": 3, "disagree": 0}, "mean_difference": -0.0433, "mean_absolute_difference_as_percent_of_the_mean_size": 0.9, "mean_absolute_difference_in_changes_between_members_as_percent_of_their_mean_size": 5.5}, "r²SCAN-D4 against ωB97M-V": {"on_each_member's_sign": {"agree": 3, "disagree": 0}, "on_each_pair's_order": {"agree": 3, "disagree": 0}, "mean_difference": 0.157, "mean_absolute_difference_as_percent_of_the_mean_size": 3.2, "mean_absolute_difference_in_changes_between_members_as_percent_of_their_mean_size": 11.8}, "B2GP-PLYP-D3(BJ) against ωB97M-V": {"on_each_member's_sign": {"agree": 3, "disagree": 0}, "on_each_pair's_order": {"agree": 3, "disagree": 0}, "mean_difference": 0.157, "mean_absolute_difference_as_percent_of_the_mean_size": 3.2, "mean_absolute_difference_in_changes_between_members_as_percent_of_their_mean_size": 2.7}, "CCSD(T) against ωB97M-V": {"on_each_member's_sign": {"agree": 3, "disagree": 0}, "on_each_pair's_order": {"agree": 3, "disagree": 0}, "mean_difference": 0.18, "mean_absolute_difference_as_percent_of_the_mean_size": 3.6, "mean_absolute_difference_in_changes_between_members_as_percent_of_their_mean_size": 11.8}}}]}